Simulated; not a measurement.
{"material": "amorphous Ge₅₈Si₄₂ oxide", "family": "optical oxide films and glasses", "design": {"base": "Si", "second": "Ge", "second_percent": 58, "third": null, "third_percent": 0, "fourth": null, "fourth_percent": 0}, "nominal_atomic_percent": {"Ge": 19.33, "O": 66.67, "Si": 14.0}, "method": "One cell of this glass, which learned potentials quenched from the melt and DFT then relaxed. One cell's values scatter about the glass's. Springs kept the hot anions from pairing. So fast a quench leaves more disorder than a real glass has, and the composition may really crystallise or unmix. VASP then calculated the cells in r²SCAN+rVV10 at one k-point, without spin. A cell counts as relaxed if no force is over 0.15 eV/Å. A learned potential proposes how the ions follow a strain or a field, and directions in which it slides are pinned. That can leave one cell's modulus a fifth too high. The moduli are Voigt's averages, an upper bound. Neighbours are counted within 1.32 times the cation's usual distance to its three nearest anions, and their means are over the cations. The mean bond length averages each kind of bond's median. The formation energy is from the elements' crystals and molecules, whose runs had their own cutoff and k-meshes, with no correction. The electrons' responses are plain r²SCAN's. The spectrum is of independent electrons on a finer mesh, with the empty bands raised by HSE06's shift. Tauc's line is fitted where α is 30,000 to 200,000 per cm, and no gap is given where it ends well below the cells' lowest transitions. The index is at 633 nm, from ε∞ in a finite field, with that spectrum's dispersion.", "check_against_measurements": {"summary": "Against measurements on dense films and bulk glasses of oxides and oxynitrides, this method's mean error, and its root-mean-square error in a change, were: density 1% low and 5% (45 cases); Young's modulus 18% low and 21% (29 cases); index 1% high and 3% (34 cases); dielectric constant κ 3% low and 37% (76 cases); Tauc gap 13% low and 23% (31 cases, and 1 with no value). Over amorphous materials of all sorts, they were 1% high and 2% for 50 bond lengths, and 1% high and 13% for 53 coordination numbers. No formation energy or thermal conductivity was compared.", "properties": {"density": {"bar": "met", "least_change_taken_as_resolved": "12%"}, "Young's modulus": {"bar": "missed, with an error in a change of 21% (23% among films), against a bar of 11% and 64% for predicting no change", "least_change_taken_as_resolved": "26%"}, "refractive index": {"bar": "missed, with an error in a change of 4.1% among films, against a bar of 3.5% and 19% for predicting no change", "least_change_taken_as_resolved": "7%"}, "dielectric constant κ": {"bar": "missed, with an error in a change of 37% (45% among films), against a bar of 15% and 90% for predicting no change", "least_change_taken_as_resolved": "57%"}, "Tauc gap": {"bar": "missed, with an error in a change of 23%, against a bar of 9% and 39% for predicting no change", "least_change_taken_as_resolved": "26%"}, "mean bond length": {"bar": "missed, with an error in a change of 2.7% among films, against a bar of 2% and 22% for predicting no change", "least_change_taken_as_resolved": "4%"}, "mean coordination number": {"bar": "missed, with an error in a change of 13% (15% among films), against a bar of 10% and 69% for predicting no change", "least_change_taken_as_resolved": "17%"}}}, "atoms_in_the_cell": {"Ge": 20, "O": 68, "Si": 14}, "density_g_per_cm3": 3.276, "youngs_modulus_gpa": 47.932, "mean_coordination": 4.059, "mean_bond_length_angstrom": 1.699, "formation_energy_ev_per_atom": -2.225, "static_dielectric_constant": 5.052, "refractive_index": 1.595, "tauc_gap_ev": 5.035, "bulk_modulus_gpa": 25.505, "shear_modulus_gpa": 20.194, "electronic_dielectric_constant": 2.503, "hse06_gap_between_levels_at_gamma_ev": 5.125, "failures": [], "structure_from_the_learned_potential": {"cubic_cell_side_angstrom": 11.67, "positions_angstrom": {"Ge": [[3.274, 9.204, 7.291], [0.972, 4.939, 4.224], [2.839, 11.484, 1.453], [5.528, 3.079, 2.554], [5.606, 3.213, 11.087], [1.088, 2.644, 6.542], [9.126, 9.373, 7.294], [1.508, 5.824, 1.319], [2.724, 6.152, 7.844], [10.416, 6.992, 5.727], [9.63, 6.574, 8.712], [3.847, 2.719, 8.228], [4.187, 7.111, 5.462], [5.232, 9.762, 0.489], [9.536, 0.325, 3.259], [9.042, 6.299, 3.067], [6.618, 2.738, 6.399], [0.397, 5.209, 9.971], [7.296, 11.345, 5.523], [11.272, 2.144, 9.384]], "O": [[1.042, 0.967, 6.092], [9.762, 10.694, 10.803], [3.502, 0.494, 5.433], [6.506, 4.702, 11.095], [9.723, 10.768, 8.156], [2.644, 3.285, 7.025], [2.717, 10.774, 9.887], [5.785, 11.321, 4.623], [1.219, 11.117, 1.948], [7.634, 9.925, 6.518], [9.015, 6.96, 4.675], [5.191, 4.69, 3.088], [6.667, 4.236, 7.368], [5.924, 8.446, 1.345], [5.096, 2.145, 3.998], [8.444, 11.082, 4.236], [4.223, 6.961, 3.754], [5.073, 0.226, 9.857], [11.652, 9.095, 3.258], [1.446, 5.35, 11.335], [7.244, 2.934, 2.365], [2.73, 0.908, 0.077], [6.291, 11.189, 0.382], [9.143, 4.575, 3.254], [10.931, 9.237, 0.818], [5.598, 6.474, 6.3], [4.562, 10.072, 8.054], [11.135, 11.662, 3.817], [3.221, 5.708, 1.622], [0.149, 6.392, 4.846], [10.156, 5.977, 7.142], [7.619, 11.476, 9.664], [2.86, 7.844, 8.364], [7.429, 3.416, 4.971], [6.771, 1.927, 10.921], [9.714, 1.385, 9.489], [11.272, 3.676, 10.244], [2.799, 1.513, 8.957], [3.633, 9.982, 1.112], [8.386, 9.106, 0.887], [9.453, 11.429, 1.608], [8.802, 8.11, 8.49], [0.477, 3.583, 5.187], [3.821, 0.39, 2.773], [2.696, 6.394, 6.115], [0.628, 0.918, 10.122], [4.486, 3.324, 9.767], [2.056, 10.411, 7.016], [8.575, 5.464, 9.545], [11.017, 6.596, 9.794], [1.717, 10.587, 4.475], [5.101, 2.154, 7.115], [4.803, 2.903, 0.966], [10.355, 6.991, 2.16], [9.346, 2.019, 3.583], [7.473, 1.176, 6.452], [6.242, 6.33, 8.925], [11.52, 2.701, 7.756], [2.723, 4.809, 4.069], [3.998, 8.804, 5.756], [7.361, 7.146, 11.187], [7.658, 6.759, 2.139], [4.167, 5.127, 8.015], [4.933, 9.324, 10.493], [10.413, 8.679, 6.282], [1.126, 7.513, 1.453], [0.578, 4.875, 2.49], [1.43, 5.261, 8.543]], "Si": [[8.283, 3.236, 3.585], [5.717, 5.532, 7.625], [2.083, 11.462, 5.773], [11.415, 8.188, 1.934], [3.824, 5.527, 3.103], [6.478, 0.366, 10.654], [2.227, 0.639, 10.197], [9.607, 10.135, 0.624], [7.148, 5.89, 10.203], [0.58, 10.602, 3.354], [4.299, 10.496, 9.574], [9.233, 11.506, 9.52], [7.385, 7.846, 0.971], [4.543, 0.617, 4.204]]}}, "structure_relaxed_by_dft": {"cubic_cell_side_angstrom": 11.414, "positions_angstrom": {"Ge": [[3.189, 8.956, 7.326], [1.022, 4.684, 3.987], [2.68, 0.182, 1.676], [5.574, 2.993, 2.68], [5.453, 3.2, 10.946], [0.936, 2.541, 6.399], [8.937, 9.161, 6.9], [1.711, 5.518, 1.087], [2.606, 5.918, 7.589], [10.244, 6.761, 5.503], [9.388, 6.477, 8.482], [3.729, 2.704, 8.065], [4.053, 7.077, 5.273], [5.147, 9.742, 0.866], [9.323, 0.215, 3.001], [9.011, 6.104, 2.809], [6.426, 2.588, 6.053], [0.341, 5.093, 9.677], [6.999, 11.002, 5.105], [10.818, 2.174, 9.2]], "O": [[0.739, 0.826, 6.112], [9.607, 10.306, 10.29], [3.266, 0.558, 5.607], [6.287, 4.728, 10.975], [9.349, 10.647, 7.706], [2.537, 3.129, 6.761], [2.475, 10.597, 9.925], [5.348, 10.964, 4.475], [1.079, 11.086, 2.127], [7.522, 9.529, 5.913], [8.886, 6.828, 4.393], [5.304, 4.635, 3.178], [6.536, 4.112, 7.021], [5.944, 8.423, 1.629], [5.197, 2.182, 4.34], [7.782, 11.051, 3.541], [4.087, 6.91, 3.56], [4.825, 0.28, 9.934], [0.324, 8.638, 3.062], [1.622, 5.023, 10.849], [7.246, 2.693, 2.364], [2.528, 1.134, 0.217], [6.276, 11.079, 0.574], [9.213, 4.401, 3.034], [10.955, 9.052, 0.636], [5.442, 6.352, 6.059], [4.416, 9.799, 8.198], [10.561, 10.816, 3.91], [3.416, 5.417, 1.461], [0.181, 6.128, 4.579], [9.897, 5.788, 6.934], [7.32, 11.127, 9.469], [2.806, 7.524, 8.301], [7.612, 3.291, 4.877], [6.679, 1.983, 10.669], [9.284, 1.376, 9.234], [10.771, 3.701, 10.065], [2.601, 1.543, 8.811], [3.688, 10.167, 1.7], [8.4, 8.874, 0.851], [9.496, 11.242, 1.31], [8.547, 7.985, 8.165], [0.441, 3.333, 4.906], [3.456, 1.061, 2.995], [2.553, 6.344, 5.896], [0.427, 1.0, 10.011], [4.273, 3.299, 9.684], [1.899, 10.107, 7.114], [8.342, 5.439, 9.414], [10.804, 6.565, 9.547], [1.649, 10.265, 4.547], [5.045, 2.035, 7.106], [4.766, 2.774, 1.133], [10.305, 6.741, 1.836], [9.5, 1.895, 3.395], [7.235, 0.988, 6.137], [6.005, 6.17, 8.662], [11.111, 2.782, 7.594], [2.789, 4.626, 3.935], [3.935, 8.732, 5.756], [6.97, 7.224, 10.862], [7.592, 6.482, 1.899], [4.04, 4.852, 7.7], [4.611, 9.173, 10.714], [10.33, 8.452, 6.055], [1.347, 7.217, 1.108], [0.729, 4.599, 2.235], [1.244, 5.041, 8.16]], "Si": [[8.395, 3.076, 3.481], [5.585, 5.363, 7.336], [1.886, 11.148, 5.87], [0.0, 7.901, 1.662], [3.889, 5.393, 3.002], [6.328, 0.418, 10.528], [2.026, 0.75, 10.1], [9.589, 9.882, 0.418], [6.88, 5.87, 9.994], [0.545, 10.201, 3.394], [4.057, 10.284, 9.683], [8.908, 11.218, 9.16], [7.256, 7.744, 0.947], [4.277, 0.757, 4.374]]}}, "run_times": ["melt and quench on the learned potential PET-MAD-S 1.6 (with VASP's single points, to correct its pressure), 6 runs (99 to 102 atoms): 6,990 to 15,015 s each on 4 vCPUs (AMD EPYC).", "r²SCAN+rVV10 relaxation in VASP, 6 runs (99 to 102 atoms): 698 to 1,632 s each on 16 vCPUs (AMD EPYC, Intel Xeon).", "r²SCAN response to a field in VASP, 4 runs (99 to 102 atoms): 1,025 to 2,752 s each on 16 vCPUs (AMD EPYC, Intel Xeon).", "r²SCAN response to a field in VASP (again, by damped steps, as the Born charges had missed their sum rule), 2 runs (99 atoms): 3,460 to 3,635 s each on 16 vCPUs (AMD EPYC).", "r²SCAN+rVV10 force constants in VASP, 4 runs (99 to 102 atoms): 1,392 to 1,603 s each on 16 vCPUs (AMD EPYC, Intel Xeon).", "r²SCAN+rVV10 elastic constants in VASP, 6 runs (99 to 102 atoms): 1,878 to 2,564 s each on 16 vCPUs (AMD EPYC, Intel Xeon).", "HSE06 levels in VASP, 4 runs (99 to 102 atoms): 258 to 309 s each on 16 vCPUs (AMD EPYC, Intel Xeon).", "r²SCAN optical spectrum in VASP, 4 runs (99 to 102 atoms): 527 to 1,019 s each on 16 vCPUs (Intel Xeon)."]}